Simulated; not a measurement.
{"formula": "Zr8FeGa2", "space_group": "C2/m", "property": "relaxed structure and formation energy", "method": {"name": "r²SCAN", "program": "dft", "known_error": "On magnetic metals in our tests, it missed measured formation enthalpies by 0.08 eV per atom and volumes by 2% on average. Its competing phases and elements may have used any of our builds. Put on one zero, their energies agreed within 0.13 meV per atom in nine of ten, but about one magnetic run in fifty ended in another state."}, "notes": ["A learned potential took the relaxation's first steps, and DFT finished it. No distortion of lower symmetry was looked for, except any that an order of spins or orbitals brings, so the crystal may be unstable against one.", "The hull is built from a list of measured and predicted phases of these elements, in the same method. Most of those were relaxed by a learned potential and then loosely by DFT, which in a few left the potential's cell as it was.", "In our tests the cohesive energies of 22 transition metals missed by 0.4 eV per atom on average, and a compound carries its elements' errors in proportion.", "The states at the Fermi level are averaged over about 0.1 eV.", "A label such as Zr1 counts that element's sites, in the structure's order.", "The formation energy is relative to ω-Zr (lower in r²SCAN than its usual form), ferromagnetic bcc Fe and α-Ga.", "Our list of phases has no other structure of this formula, so none was compared.", "r²SCAN puts the magnetic metals Cr, Fe and Co too low in energy beside many of their compounds, so one that has been made can seem unstable, most of all where that element is among its competing phases. In our tests, the formation energies of CoSb, Co₂P, Zr₂Co, HfCo₂, FeGe, FeSi and Cr₃Si lay about 0.1 to 0.2 eV per atom above measured ones, but those of Pt's alloys with Cr or Fe (CrPt₃, FePt, FePt₃ and Fe₃Pt) lay about as far below."], "caution": "Some of these results are doubtful; see the notes after them.", "values": {"formation_energy_eV_per_atom": -0.191, "energy_above_hull_meV_per_atom": 125, "cohesive_energy_eV_per_atom": 5.27, "band_gap_eV": 0.0, "states_at_fermi_level_per_eV_per_atom": 0.79, "unenhanced_sommerfeld_coefficient_mJ_per_K2_per_mol_of_atoms": 1.86, "density_g_per_cm3": 6.75, "volume_Å3_per_atom": 20.69, "magnetic_order": "ferrimagnetic", "kind_of_order_is_decided_in_this_method": false, "net_moment_μB_per_formula_unit": 0.08, "dimensions_of_bonding": 3, "is_polar": false, "nearest_neighbours_Å": {"Zr–Fe": 2.42, "Zr–Ga": 2.8}, "neighbours": {"Zr1": "2 Ga at 2.94 Å, 10 Zr at 3.14 to 3.32 Å and 1 Fe at 3.49 Å", "Zr2": "1 Fe at 2.42 Å, 3 Ga (2 at 2.80 and 1 at 3.04 Å) and 9 Zr at 3.06 to 3.66 Å", "Zr3": "4 Ga (3 at 2.90 and 1 at 3.58 Å) and 9 Zr at 3.04 to 3.71 Å", "Zr4": "2 Fe at 2.61 Å (110° apart), 11 Zr at 2.98 to 3.71 Å and 1 Ga at 2.98 Å", "Fe": "8 Zr (2 at 2.42, 4 at 2.61 and 2 at 3.49 Å)", "Ga": "10 Zr (9 at 2.80 to 3.04 and 1 at 3.58 Å)"}, "lowest_mixture_of_other_formulas": [{"formula": "Zr2Ga", "space_group": "I4/mcm", "share_of_atoms": 0.545, "formation_energy_eV_per_atom": -0.53, "structure_is_from": "the Materials Project"}, {"formula": "Zr", "share_of_atoms": 0.318}, {"formula": "ZrFe2", "space_group": "Fd-3m", "share_of_atoms": 0.136, "formation_energy_eV_per_atom": -0.199, "structure_is_from": "the Materials Project"}], "energy_above_that_mixture_meV_per_atom": 125}, "structure": {"cell": {"a": 16.89, "b": 4.273, "c": 6.364, "beta": 97.65}, "sites": [["Zr", "4i", 0.0974, 0, 0.5195], ["Zr", "4i", 0.1443, 0, 0.0299], ["Zr", "4i", 0.2828, 0, 0.6577], ["Zr", "4i", 0.4957, 0, 0.2326], ["Fe", "2a", 0, 0, 0], ["Ga", "4i", 0.3186, 0, 0.2247]], "relaxed_in": "r²SCAN", "before_relaxation": {"source": "a calculated one from the Alexandria database", "space_group": "C2/m", "cell": {"a": 16.989, "b": 4.293, "c": 6.354, "beta": 97.93}, "sites": [["Zr", "4i", 0.0974, 0, 0.5173], ["Zr", "4i", 0.1449, 0, 0.03], ["Zr", "4i", 0.2836, 0, 0.658], ["Zr", "4i", 0.494, 0, 0.2337], ["Fe", "2a", 0, 0, 0], ["Ga", "4i", 0.3178, 0, 0.2234]]}}, "notes_on_the_results": {"notes": ["The magnetic order is undecided, since the lowest states are too close to rank with confidence. DFT often gives a metal weak moments that the real one lacks, so this one's may not be real."]}, "run_times": {"relaxation_and_ground_state": ["The learned potential PET-OMat, first guess at the structure, which DFT may not use (11 atoms): 10 s on 4 vCPUs (AMD EPYC).", "r²SCAN single point, 2 runs (11 atoms): 17 s (200 k-points, light settings) and 43 s (48 k-points, spin-polarised) on 4 vCPUs (Intel Xeon).", "r²SCAN single point, 20 runs: from 20 s (11 atoms, 216 k-points, spin-polarised, light settings) to 3.1 min (22 atoms, 100 k-points, spin-polarised, light settings) on 16 vCPUs, summing to 16 min.", "r²SCAN relaxation, 5 runs: from 35 s (11 atoms, 200 k-points, 6 steps) to 3.0 min (11 atoms, 162 k-points, spin-polarised, 9 steps) on 16 vCPUs, summing to 9.4 min.", "r²SCAN single point (22 atoms, 120 k-points, spin-polarised, light settings): 5.5 min on 16 vCPUs (Intel Xeon).", "r²SCAN single point with band energies (11 atoms, 392 k-points, bands at 294 k-points, spin-polarised): 1.7 min on 16 vCPUs (Intel Xeon).", "Together these used 8.9 vCPU-hours."]}}